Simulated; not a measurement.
{"formula": "Ba3Mg2As4", "space_group": "C2/m", "property": "relaxed structure and formation energy", "method": {"name": "r²SCAN+rVV10", "program": "dft"}, "notes": ["A learned potential took the relaxation's first steps, and DFT finished it. No distortion of lower symmetry was looked for, except any that an order of spins or orbitals brings, so the crystal may be unstable against one.", "The hull is built from a list of measured and predicted phases of these elements, in the same method. Most of those were relaxed by a learned potential and then loosely by DFT, which in a few left the potential's cell as it was.", "A label such as Ba1 counts that element's sites, in the structure's order.", "The formation energy is relative to bcc Ba, hcp Mg and grey As.", "Our list of phases has no other structure of this formula, so none was compared."], "caution": "Some of these results are doubtful; see the notes after them.", "values": {"formation_energy_eV_per_atom": -1.214, "energy_above_hull_meV_per_atom": 7, "cohesive_energy_eV_per_atom": 3.72, "band_gap_eV": 0.0, "states_at_fermi_level_per_eV_per_atom": 0.07, "unenhanced_sommerfeld_coefficient_mJ_per_K2_per_mol_of_atoms": 0.16, "density_g_per_cm3": 4.79, "volume_Å3_per_atom": 29.31, "magnetic_order": "none", "dimensions_of_bonding": 3, "is_polar": false, "nearest_neighbours_Å": {"As–As": 2.49, "Mg–As": 2.65, "Ba–As": 3.28}, "neighbours": {"Ba1": "6 As (2 at 3.28 and 4 at 3.33 Å) [BaAs₆ octahedron, angles 86 to 94°]", "Ba2": "7 As at 3.39 to 3.48 Å [1 more As at 4.21 Å]", "Mg": "4 As (1 at 2.65, 2 at 2.68 and 1 at 2.81 Å) [MgAs₄ tetrahedron, angles 103 to 117°]", "As1": "3 Mg (1 at 2.65 and 2 at 2.68 Å) and 4 Ba (1 at 3.28, 1 at 3.39 and 2 at 3.44 Å)", "As2": "1 As at 2.49 Å, 1 Mg at 2.81 Å and 6 Ba (2 at 3.33, 2 at 3.42 and 2 at 3.48 Å)"}, "shortest_distances_of_other_pairs_Å": {"Mg–Mg": 3.32, "Ba–Mg": 3.63, "Ba–Ba": 3.9}, "lowest_mixture_of_other_formulas": [{"formula": "BaMg2As2", "space_group": "P-3m1", "share_of_atoms": 0.556, "formation_energy_eV_per_atom": -1.154, "structure_is_from": "the Materials Project"}, {"formula": "Ba5As4", "space_group": "Cmce", "share_of_atoms": 0.25, "formation_energy_eV_per_atom": -1.375, "structure_is_by_analogy": true}, {"formula": "Ba3As4", "space_group": "Fdd2", "share_of_atoms": 0.194, "formation_energy_eV_per_atom": -1.213, "structure_is_by_analogy": true}], "energy_above_that_mixture_meV_per_atom": 7}, "structure": {"cell": {"a": 17.124, "b": 4.563, "c": 7.296, "beta": 112.28}, "sites": [["Ba", "2a", 0, 0, 0], ["Ba", "4i", 0.1403, 0, 0.5642], ["Mg", "4i", 0.3237, 0, 0.0252], ["As", "4i", 0.207, 0, 0.1822], ["As", "4i", 0.4873, 0, 0.3204]], "relaxed_in": "r²SCAN+rVV10", "before_relaxation": {"source": "a calculated one, made by putting other elements into a structure from the Materials Project or the Crystallography Open Database and relaxing it with the learned potential PET-OMat", "space_group": "C2/m", "cell": {"a": 17.274, "b": 4.617, "c": 7.395, "beta": 112.33}, "sites": [["Ba", "2a", 0, 0, 0], ["Ba", "4i", 0.1399, 0, 0.567], ["Mg", "4i", 0.324, 0, 0.0273], ["As", "4i", 0.2063, 0, 0.1816], ["As", "4i", 0.4882, 0, 0.3199]]}}, "notes_on_the_results": {"notes": ["The states at the Fermi level are averaged over about 0.1 eV. Its bands overlap so little that this average may be what gives it most of them, so they and the Sommerfeld coefficient are only rough.", "Through its 6 As, Ba1 shares faces with 2 Ba, edges with 4 Ba and 4 Mg, and corners with 12 Ba (Ba–As–Ba 125 to 146°) and 2 Mg. Through its 7 As, Ba2 shares faces with 4 Ba, edges with 5 Ba and 3 Mg, and corners with 6 Ba and 7 Mg. Through its 4 As, Mg shares edges with 5 Ba and 2 Mg, and corners with 8 Ba and 2 Mg (Mg–As–Mg 117°).", "The relaxed crystal is itself among the listed phases, one built by analogy with a form of Ba₃Zn₂As₄.", "No moments survive from a start with parallel spins.", "It has no gap, as the valence and conduction bands overlap, by at least 0.12 eV.", "Its bands, in r²SCAN+rVV10, touch or overlap only slightly, and that functional can close a real gap."], "on_the_method": {"known_error": "On compounds with a large volume per atom in our tests, it missed measured formation enthalpies by 0.06 eV per atom and volumes by 1.7% on average. Its competing phases and elements may have used any of our builds. Put on one zero, their energies agreed within 0.13 meV per atom in nine of ten, but about one magnetic run in fifty ended in another state."}}, "run_times": {"relaxation_and_ground_state": ["The learned potential PET-MAD, first guess at the structure, which DFT may not use (9 atoms): 13 s on 4 vCPUs (AMD EPYC).", "r²SCAN+rVV10 single point, 2 runs (9 atoms): 14 s (135 k-points, light settings) and 15 s (36 k-points, spin-polarised) on 4 vCPUs (AMD EPYC).", "r²SCAN+rVV10 single point, 2 runs (9 atoms): 8 s (135 k-points, spin-polarised, light settings) and 14 s (384 k-points) on 16 vCPUs (AMD EPYC).", "r²SCAN+rVV10 relaxation, 2 runs (9 atoms): 7 s (160 k-points, 2 steps) and 11 s (80 k-points, 5 steps) on 16 vCPUs (AMD EPYC).", "r²SCAN+rVV10 single point with band energies, 3 runs (9 atoms, 200 k-points): from 7 s (bands at 32 k-points) to 15 s (bands at 282 k-points) on 16 vCPUs (AMD EPYC), summing to 30 s.", "Together these used 21 vCPU-minutes."]}}